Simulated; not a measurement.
{"formula": "BaSc2O(BO3)2", "space_group": "R32", "property": "second-order optical susceptibility", "method": {"name": "r²SCAN perturbation theory to third order, for the electrons at low frequency with the ions held", "program": "The DFT code, with our own scripts for the figures over directions", "known_error": "In our tests on 17 crystals with gaps over 1.5 eV in r²SCAN, a main entry was typically 15% from the one measured with infrared light and at worst 3 times it, in NaNO₂, and small entries were far rougher."}, "notes": ["The response has local fields but no excitons, and keeps r²SCAN's own gap, which is about 4.6 eV on its k-mesh, though a mesh can miss the band edges.", "d is half of χ⁽²⁾, in Voigt's notation with x along a and z along c. Symmetry, and Kleinman's at low frequency, gives the entries that aren't listed, and all change sign in the inverted crystal.", "A powder's d is Kurtz and Perry's root mean square over orientations, which ignores phase matching. The largest d is a size, without its sign.", "Miller's ratio is the powder's d over the cube of the mean linear susceptibility.", "The remaining notes are on the crystal's structure and ground state.", "The gap in r²SCAN is typically 20 to 30% too narrow, by our tests."], "structure": {"cell": {"a": 5.264, "c": 26.595}, "sites": [["Ba", "3a", 0, 0, 0], ["Sc", "6c", 0, 0, 0.4289], ["B", "6c", 0, 0, 0.27], ["O", "3b", 0, 0, 0.5], ["O", "18f", 0.0475, 0.441, 0.9379]], "relaxed_in": "r²SCAN", "starting_structure": "a calculated one from the Open Quantum Materials Database"}, "values": {"powder_d_pm_per_V": 1.9, "largest_d_with_pump_and_harmonic_polarised_alike_pm_per_V": 2.75, "light_polarised_for_that_d": "along a", "d_pm_per_V": {"d11": 2.75}, "refractive_indices_for_light_polarised": {"across c": 1.626, "along c": 1.619}, "miller_ratio_pm_per_V": 0.433}, "ground_state": {"method": "r²SCAN", "program": "dft", "energy_above_hull_meV_per_atom": 137, "magnetic_order": "none"}, "run_times": {"this_property": ["r²SCAN DFPT Raman tensors and χ⁽²⁾ with their ground state (12 atoms, 3×3×3 k-mesh, 4×4×4 k-mesh for the density and further k-points of its own for the field's response): 33 s on 16 vCPUs (Intel Xeon)."]}}